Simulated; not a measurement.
{"formula": "NiTiO3", "space_group": "P1", "property": "orbital make-up of the electronic states", "method": {"name": "r²SCAN+U (U = 2.4 eV on Ni and 1.4 eV on Ti), with Löwdin's projections of the states", "program": "our DFT code", "known_error": "In our tests on eleven compounds of Cr to Ni, VASP's U, which acts on other orbitals than our DFT code's, gave the d states 1 to 9 points more of the valence edge, in one made the lowest empty state another band's, and moved the d states' centre up by up to 0.4 eV and the anion's p down by up to 0.6 in the five where those were compared, while another choice of orbitals often changes a share by 10 to 60% of itself."}, "notes": ["Our DFT code projects the states on free atoms' orbitals, made orthogonal by Löwdin's method, and our own script averages over energy, so counts and shares are approximate.", "A shell's centre is the mean energy of the middle 80% of its filled states, over all its element's atoms, and its marks are the means around their 10% and 90% points. Its count includes its share of the bonds, so a formally empty shell has one too.", "What a shell has below the lowest energy that is counted, as in the 2s bands of N, O and F, is left out, so its count can be short.", "Energies are from the valence-band top, and states are counted down to −12 eV. A shell may have gaps between its marks, so its centre is a mean and needn't be a level. Weight in a distant band can pull a mark far out, and the centre too.", "The U lowers the filled states of the shell that it acts on and raises the empty ones, so these figures depend on its size.", "The shares of the highest filled and the lowest empty state are means over any states that are degenerate with them. Those within 0.3 eV can differ, since a flatter band nearby can outweigh that state.", "The rest of the states lies in shells that aren't named, such as most elements' outer s, or in no orbital, as between the atoms. Most metals' empty p shells aren't projected on, so their neighbours' counts and shares take in part of that weight.", "The remaining notes are on the crystal's structure and ground state.", "In our tests on oxides of divalent Mn or Ni, the gap in r²SCAN with a U was mostly too narrow, by up to 1.8 eV.", "r²SCAN+U can choose the wrong magnetic order, or give one to a crystal that really has none."], "caution": "The crystal's structure or ground state is in some doubt; see the notes after the results.", "structure": {"cell": {"a": 5.451, "b": 8.965, "c": 8.966, "alpha": 68.46, "beta": 84.95, "gamma": 85.05}, "sites": [["Ni", "1a", 0, 0, 0], ["Ni", "1a", 0.0001, 0.2518, 0.2455], ["Ni", "1a", 0.0835, 0.3993, 0.8997], ["Ni", "1a", 0.0905, 0.8975, 0.3956], ["Ni", "1a", 0.4858, 0.7485, 0.2519], ["Ni", "1a", 0.4893, 0.2515, 0.7458], ["Ni", "1a", 0.5897, 0.3985, 0.3972], ["Ni", "1a", 0.9915, 0.7474, 0.7457], ["Ti", "1a", 0.005, 0.5004, 0.5012], ["Ti", "1a", 0.0681, 0.6601, 0.1458], ["Ti", "1a", 0.0774, 0.1449, 0.6452], ["Ti", "1a", 0.4944, 0.496, 0.0044], ["Ti", "1a", 0.4962, 0.0093, 0.4869], ["Ti", "1a", 0.5784, 0.6422, 0.6475], ["Ti", "1a", 0.5837, 0.9023, 0.8933], ["Ti", "1a", 0.6036, 0.1453, 0.1349], ["O", "1a", 0.131, 0.3505, 0.691], ["O", "1a", 0.1367, 0.9592, 0.5976], ["O", "1a", 0.137, 0.842, 0.1994], ["O", "1a", 0.1466, 0.4656, 0.0994], ["O", "1a", 0.2763, 0.5448, 0.3553], ["O", "1a", 0.3014, 0.5994, 0.79], ["O", "1a", 0.3043, 0.0392, 0.8477], ["O", "1a", 0.3153, 0.1017, 0.2915], ["O", "1a", 0.439, 0.1908, 0.5438], ["O", "1a", 0.4465, 0.2949, 0.957], ["O", "1a", 0.446, 0.7031, 0.0336], ["O", "1a", 0.45, 0.7941, 0.4604], ["O", "1a", 0.6271, 0.8592, 0.6963], ["O", "1a", 0.6273, 0.9548, 0.0929], ["O", "1a", 0.6348, 0.3591, 0.1877], ["O", "1a", 0.6373, 0.458, 0.5986], ["O", "1a", 0.7693, 0.5489, 0.8523], ["O", "1a", 0.7798, 0.0472, 0.3519], ["O", "1a", 0.7978, 0.0968, 0.7887], ["O", "1a", 0.8012, 0.5997, 0.2932], ["O", "1a", 0.9344, 0.1996, 0.0493], ["O", "1a", 0.9334, 0.791, 0.9523], ["O", "1a", 0.9392, 0.6882, 0.5479], ["O", "1a", 0.9476, 0.2921, 0.4586]], "relaxed_in": "r²SCAN+U (U = 2.4 eV on Ni and 1.4 eV on Ti)", "starting_structure": "a calculated one from the Materials Project"}, "values": {"filled_shells": {"Ni 3d": {"electrons_per_atom": 8.2, "centre_eV": -2.8, "lower_mark_eV": -5.4, "upper_mark_eV": -1.0}, "Ti 3d": {"electrons_per_atom": 1.9, "centre_eV": -3.8, "lower_mark_eV": -5.6, "upper_mark_eV": -1.4}, "O 2p": {"electrons_per_atom": 5.0, "centre_eV": -3.2, "lower_mark_eV": -5.5, "upper_mark_eV": -1.0}}, "shares_within_0.3_eV_of_the_valence_band_top_percent": {"O 2p": 63, "Ni 3d": 31, "Ti 3d": 3, "the rest": 2}, "shares_within_0.3_eV_of_the_conduction_band_bottom_percent": {"Ti 3d": 79, "Ni 3d": 11, "O 2p": 7, "the rest": 3}, "shares_of_the_highest_filled_state_percent": {"O 2p": 67, "Ni 3d": 29, "Ti 3d": 2, "the rest": 2}, "shares_of_the_lowest_empty_state_percent": {"Ti 3d": 80, "Ni 3d": 12, "O 2p": 5, "the rest": 3}, "other_spins_edge_below_the_valence_band_top_eV": 0.07, "other_spins_edge_above_the_conduction_band_bottom_eV": 0.05, "top_and_bottom_have_opposite_spins": true}, "ground_state": {"method": "r²SCAN+U", "program": "our DFT code", "energy_above_hull_meV_per_atom": 18, "magnetic_order": "ferrimagnetic", "kind_of_order_is_decided_in_this_method": false}, "notes_on_the_results": {"notes": ["The remaining notes are on the crystal's structure and ground state.", "The crystal lies 18 meV per atom above another structure of this formula, a measured one (COD 9007389) in space group R-3.", "The magnetic order is undecided, since the lowest states are too close to rank with confidence.", "The gap depends on the order: in r²SCAN+U and on the same k-points, another state, with opposed spins and no net moment, has a gap that is 0.06 eV wider."]}, "run_times": {"this_property": ["Our DFT code, r²SCAN+U single point with density of states (40 atoms, 45 k-points, 490-point k-mesh for the density of states, spin-polarised): 15 min on 16 vCPUs (AMD EPYC)."]}}